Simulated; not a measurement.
{"formula": "Sr3Ag2In", "space_group": "P4/mmm", "property": "Bader charges", "method": {"name": "r²SCAN, with Bader's analysis of the density", "program": "our DFT code", "known_error": "In our tests on over 100 crystals, our DFT code's and VASP's mean charges of an element differed by 0.01 e in the median, and by about 0.3 e at most, in perchlorates, where our DFT code's match a calculation with all the electrons."}, "notes": ["A Bader charge is not an oxidation state: in a salt it's usually smaller, and in an alloy it also counts how the atoms share the space.", "Our own script averages the atoms' charges, and gives any maximum of the density on a bond between two like atoms of a non-metal or metalloid to those atoms.", "Electrons between the atoms, as in an electride, count as an atom's unless the density has a maximum there."], "structure": {"cell": {"a": 3.884, "c": 12.267}, "sites": [["Sr", "1a", 0, 0, 0], ["Sr", "2g", 0, 0, 0.3228], ["Ag", "2h", 0.5, 0.5, 0.1611], ["In", "1d", 0.5, 0.5, 0.5]], "relaxed_in": "r²SCAN", "starting_structure": "a calculated one from the Alexandria database"}, "values": {"mean_charges_e": {"Sr": 1.28, "Ag": -1.25, "In": -1.34}, "mean_basin_volumes_Å3": {"Sr": 21.6, "Ag": 37.9, "In": 44.4}}, "ground_state": {"method": "r²SCAN", "program": "our DFT code", "energy_above_hull_meV_per_atom": 48, "magnetic_order": "none"}, "run_times": {"this_property": ["Our DFT code, r²SCAN single point with Bader charges (6 atoms, 486 k-points): 15 s on 4 vCPUs (AMD EPYC)."]}}